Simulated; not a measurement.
{"formula": "C8H14CuO12", "space_group": "P2_1", "property": "magnetic ground state among collinear orders", "method": {"name": "r²SCAN+rVV10", "program": "dft", "known_error": "On insulators without a U in our tests, it told rightly whether a magnet has a net moment or is an antiferromagnet in 124 of 135, missed measured ordered moments by 0.4 μB on average, and gave an order to 9 of 22 that really have none. Its competing phases and elements may have used any of our builds. Put on one zero, their energies agreed within 0.13 meV per atom in nine of ten, but about one magnetic run in fifty ended in another state."}, "notes": ["The moments are spins alone, and a site's is that within a sphere whose radius is about 0.4 of its atom's shortest bond.", "A label such as O2 counts that element's sites, in the structure's order.", "r²SCAN binds monovalent Cu in oxides too weakly against divalent Cu and the metal, by about 0.1 eV for each Cu atom in our test against measurement. So it makes Cu₂O unstable against CuO and Cu, though the real one is stable.", "This is the lowest state found from 11 collinear starts.", "Without a U, the gap in r²SCAN+rVV10 of a compound with moments on an open d shell can be several times too narrow."], "caution": "Some of these results are doubtful; see the notes after them.", "values": {"magnetic_order": "ferromagnetic", "kind_of_order_is_decided_in_this_method": false, "net_moment_μB_per_formula_unit": 1.0, "magnetisation_T": 0.039, "site_moments_μB": {"Cu": 0.72, "O2": 0.05, "O11": 0.05, "O12": 0.03}}, "structure": {"cell": {"a": 7.529, "b": 10.064, "c": 7.907, "beta": 93.15}, "sites": [["Cu", "2a", 0.2267, 0.0008, 0.2409], ["H", "2a", -0.0078, 0.1595, 0.6437], ["H", "2a", 0.0591, 0.5469, 0.1938], ["H", "2a", 0.059, 0.7408, -0.0113], ["H", "2a", 0.0934, 0.402, 0.8745], ["H", "2a", 0.0763, 0.8695, 0.5654], ["H", "2a", 0.1403, 0.6028, 0.6469], ["H", "2a", 0.2085, 0.4888, 0.5316], ["H", "2a", 0.3101, 0.4993, 0.0237], ["H", "2a", 0.3844, 0.3973, 0.897], ["H", "2a", 0.3864, 0.2685, 0.1713], ["H", "2a", 0.4359, 0.1432, 0.777], ["H", "2a", 0.4415, 0.4412, 0.3882], ["H", "2a", 0.4444, 0.5917, 0.661], ["H", "2a", 0.492, 0.3204, 0.5451], ["C", "2a", 0.0054, 0.1413, 0.7797], ["C", "2a", 0.0863, 0.7516, 0.1257], ["C", "2a", 0.1825, 0.2554, 0.3428], ["C", "2a", 0.1974, 0.1292, 0.8402], ["C", "2a", 0.2879, 0.7451, 0.1549], ["C", "2a", 0.3187, 0.8428, 0.6467], ["C", "2a", 0.3777, 0.2455, 0.3061], ["C", "2a", 0.4938, 0.3406, 0.4098], ["O", "2a", 0.0282, 0.8794, 0.1795], ["O", "2a", 0.0894, 0.1505, 0.3174], ["O", "2a", 0.1206, 0.3631, 0.3904], ["O", "2a", 0.2009, 0.8747, 0.5224], ["O", "2a", 0.2446, 0.1037, 0.9868], ["O", "2a", 0.2469, 0.5611, 0.6072], ["O", "2a", 0.2821, 0.4164, 0.9626], ["O", "2a", 0.2791, 0.8196, 0.7907], ["O", "2a", 0.3112, 0.1506, 0.7224], ["O", "2a", 0.364, 0.6353, 0.148], ["O", "2a", 0.3717, 0.853, 0.1854], ["O", "2a", 0.4237, 0.1092, 0.3356]], "relaxed_in": "r²SCAN+rVV10", "starting_structure": "a measured one from the Crystallography Open Database"}, "ground_state": {"method": "r²SCAN+rVV10", "program": "dft", "energy_above_hull_meV_per_atom": 110}, "notes_on_the_results": {"notes": ["Its volume ends 6% smaller than in the measured structure from which it began. The calculation leaves out thermal and zero-point expansion.", "The magnetic order is undecided, since the lowest states are too close to rank with confidence. One of them has opposed spins and no net moment, and the values are for another. The spins lie 7.1 Å or more apart and hardly couple, so they would be paramagnetic at all but the lowest temperatures."]}}